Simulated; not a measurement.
{"formula": "Pd5B", "space_group": "Cm", "property": "Bader charges", "method": {"name": "r²SCAN, with Bader's analysis of the density", "program": "our DFT code", "known_error": "In our tests on over 100 crystals, our DFT code's and VASP's mean charges of an element differed by 0.01 e in the median, and by about 0.3 e at most, in perchlorates, where our DFT code's match a calculation with all the electrons."}, "notes": ["Sites are numbered by element in the order of the structure's list, and are given only where an element's atoms differ by 0.05 e or more.", "A Bader charge is not an oxidation state: in a salt it's usually smaller, and in an alloy it also counts how the atoms share the space.", "Our own script averages the atoms' charges, and gives any maximum of the density on a bond between two like atoms of a non-metal or metalloid to those atoms.", "Electrons between the atoms, as in an electride, count as an atom's unless the density has a maximum there."], "caution": "The crystal's structure or ground state is in some doubt; see the notes after the results.", "values": {"mean_charges_e": {"Pd": -0.07, "B": 0.37}, "charges_of_unlike_sites_e": {"Pd1": -0.11, "Pd2": -0.09, "Pd3": -0.06, "Pd4": -0.07, "Pd5": -0.04}, "mean_basin_volumes_Å3": {"Pd": 15.2, "B": 6.3}}, "structure": {"cell": {"a": 9.134, "b": 2.781, "c": 6.685, "beta": 104.46}, "sites": [["Pd", "2a", 0, 0, 0], ["Pd", "2a", 0.0834, 0, 0.4338], ["Pd", "2a", 0.3056, 0, 0.2043], ["Pd", "2a", 0.3909, 0, 0.6295], ["Pd", "2a", 0.6965, 0, 0.811], ["B", "2a", 0.6305, 0, 0.2151]], "relaxed_in": "r²SCAN", "starting_structure": "a calculated one from the Alexandria database"}, "ground_state": {"method": "r²SCAN", "program": "our DFT code", "energy_above_hull_meV_per_atom": 78, "magnetic_order": "none"}, "notes_on_the_results": {"notes": ["The remaining notes are on the crystal's structure and ground state.", "The crystal lies 78 meV per atom above another structure of this formula, one from the Materials Project in space group P2_1/c."]}, "run_times": {"this_property": ["Our DFT code, r²SCAN single point with Bader charges (6 atoms, 1,152 k-points): 64 s on 4 vCPUs (AMD EPYC)."]}}